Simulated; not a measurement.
{"formula": "NbP2Se6", "space_group": "P1", "property": "Bader charges", "method": {"name": "r²SCAN+rVV10, with Bader's analysis of the density", "program": "our DFT code", "known_error": "In our tests on over 100 crystals, our DFT code's and VASP's mean charges of an element differed by 0.01 e in the median, and by about 0.3 e at most, in perchlorates, where our DFT code's match a calculation with all the electrons."}, "notes": ["A Bader charge is not an oxidation state: in a salt it's usually smaller, and in an alloy it also counts how the atoms share the space.", "Our own script averages the atoms' charges, and gives any maximum of the density on a bond between two like atoms of a non-metal or metalloid to those atoms.", "The remaining notes are on the crystal's structure and ground state.", "Without a U, the gap in r²SCAN+rVV10 of a compound with moments on an open d shell can be several times too narrow.", "r²SCAN+rVV10 can choose the wrong magnetic order, or give one to a crystal that really has none."], "caution": "The crystal's structure or ground state is in some doubt; see the notes after the results.", "values": {"mean_charges_e": {"Nb": 1.65, "P": 0.4, "Se": -0.41}, "mean_basin_volumes_Å3": {"Nb": 14.6, "P": 15.0, "Se": 31.1}}, "structure": {"cell": {"a": 6.322, "b": 6.403, "c": 7.506, "alpha": 65.15, "beta": 65.25, "gamma": 60.44}, "sites": [["Nb", "1a", 0, 0, 0], ["P", "1a", 0.6291, 0.5879, 0.1646], ["P", "1a", 0.7304, 0.6987, 0.8297], ["Se", "1a", 0.0848, 0.3825, 0.7405], ["Se", "1a", 0.2516, 0.8746, 0.2546], ["Se", "1a", 0.4156, 0.7461, 0.7475], ["Se", "1a", 0.6155, 0.2143, 0.2565], ["Se", "1a", 0.796, 0.0425, 0.7402], ["Se", "1a", 0.9247, 0.5764, 0.2484]], "relaxed_in": "r²SCAN+rVV10", "starting_structure": "a calculated one from the Alexandria database"}, "ground_state": {"method": "r²SCAN+rVV10", "program": "our DFT code", "energy_above_hull_meV_per_atom": 41, "magnetic_order": "ferromagnetic", "kind_of_order_is_decided_in_this_method": false}, "notes_on_the_results": {"notes": ["The remaining notes are on the crystal's structure and ground state.", "The crystal's relaxation began in space group R3 with 9 atoms in the primitive cell, and didn't keep that symmetry.", "The magnetic order is undecided, since an order that lay near or below parallel spins in rougher runs has no final run on this structure."]}, "run_times": {"this_property": ["Our DFT code, r²SCAN+rVV10 single point with Bader charges (36 atoms, 64 k-points, spin-polarised): 11 min on 16 vCPUs (AMD EPYC)."]}}